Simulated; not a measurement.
{"formula": "TiNi14Al", "space_group": "P4/mmm", "property": "orbital make-up of the electronic states", "method": {"name": "r²SCAN, with Löwdin's projections of the states", "program": "our DFT code", "known_error": "In our tests on 61 crystals, our DFT code and VASP agreed within 0.05 eV on a centre and 1 point on a share nine times in ten, but another choice of orbitals often changes a share by 10 to 60% of itself, and typically moves a centre by 0.1 eV, or by 0.3 for an early metal's d and 0.7 for a metal's p."}, "notes": ["Our DFT code projects the states on free atoms' orbitals, made orthogonal by Löwdin's method, and our own script averages over energy, so counts and shares are approximate.", "A shell's centre is the mean energy of the middle 80% of its filled states, over all its element's atoms, and its marks are the means around their 10% and 90% points. Its count includes its share of the bonds, so a formally empty shell has one too.", "Energies are from the Fermi level, and states are counted down to −12 eV, or −17 for Ti 3d and Al 3p. A shell may have gaps between its marks, so its centre is a mean and needn't be a level. Weight in a distant band can pull a mark far out, and the centre too.", "Densities of states are of both spins, and are converged to about 5%, except beside narrow peaks and in dips. Those at the Fermi level are averaged over about 0.1 eV, so beside a steep edge they take in its tail.", "The rest of the states lies in shells that aren't named, such as most elements' outer s, or in no orbital, as between the atoms. Most metals' empty p shells aren't projected on, so their neighbours' counts and shares take in part of that weight.", "The remaining notes are on the crystal's structure and ground state.", "r²SCAN can give a metal moments that are too large, or that the real one lacks, and can choose the wrong order."], "structure": {"cell": {"a": 4.967, "c": 7.054}, "sites": [["Ti", "1a", 0, 0, 0], ["Ni", "1b", 0, 0, 0.5], ["Ni", "1d", 0.5, 0.5, 0.5], ["Ni", "2e", 0, 0.5, 0.5], ["Ni", "2f", 0, 0.5, 0], ["Ni", "8r", 0.2508, 0.2508, 0.256], ["Al", "1c", 0.5, 0.5, 0]], "relaxed_in": "r²SCAN", "starting_structure": "a calculated one from the Alexandria database"}, "values": {"filled_shells": {"Ti 3d": {"electrons_per_atom": 3.0, "centre_eV": -2.81, "lower_mark_eV": -4.9, "upper_mark_eV": -0.7}, "Ni 3d": {"electrons_per_atom": 8.8, "centre_eV": -2.27, "lower_mark_eV": -4.2, "upper_mark_eV": -0.8}, "Al 3p": {"electrons_per_atom": 2.6, "centre_eV": -4.36, "lower_mark_eV": -6.8, "upper_mark_eV": -1.6}}, "states_at_the_fermi_level_per_eV_per_atom": 1.08, "mean_states_per_eV_per_atom_in_ranges_from_the_fermi_level": {"−1.5 to 0 eV": 1.68, "−0.3 to 0 eV": 0.97, "0 to 0.3 eV": 1.06, "0 to 1.5 eV": 0.65}, "shares_at_the_fermi_level_percent": {"Ni 3d": 90, "Ti 3d": 2, "Al 3p": 1, "the rest": 6}, "states_at_the_fermi_level_per_eV_per_atom_of_its_element": {"Ti 3d": 0.41, "Ni 3d": 1.11, "Al 3p": 0.19}}, "ground_state": {"method": "r²SCAN", "program": "our DFT code", "energy_above_hull_meV_per_atom": 40, "magnetic_order": "ferromagnetic"}, "notes_on_the_results": {"notes": ["Within 1.5 eV of the Fermi level the density of states, per eV and atom and averaged over about 0.1 eV, is highest (2.71) at −1.10 eV. Within 1.5 eV of the Fermi level it is lowest (0.39) at +0.65 eV."]}, "run_times": {"this_property": ["Our DFT code, r²SCAN single point with density of states (16 atoms, 245 k-points, 1,690-point k-mesh for the density of states, spin-polarised): 59 s on 16 vCPUs (AMD EPYC)."]}}